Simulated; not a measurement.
{"layers_of": "CH3O", "formula": "CH3O", "series": "Only the coverage changes.", "face": "CoSi₂(110)", "about": "Part of a network of reactions for the thermal atomic layer deposition of CoSi2 on itself. The slab was cut from the crystal at rev-vdW-DF2's lattice (a = 5.349 Å), and is 7.6 Å thick, with its lowest 60% of atoms held and Co and Si outermost. In rev-vdW-DF2 its surface energy is 16% above that of the lowest face that was tried, (111), at chemical potentials midway between those of the film's equilibria with its two neighbouring solids. In rev-vdW-DF2's tests of this slab with Cl, CO and an adatom, a finer k-mesh than the energies' moved an energy of adsorption by up to 0.03 eV (1.8%), a wider cell (where the site was the same) by 0.02 eV (1.3%), and more held layers by 0.03 eV (1.8%), where the percentages are of those energies' mean size.", "method": "Plane-wave PAW DFT in our DFT code. rev-vdW-DF2 made the structures and vibrations, from starts that learned potentials proposed, and r²SCAN+rVV10, optB88-vdW and RPBE are single points on those structures. optB88-vdW is close kin to rev-vdW-DF2, so their agreement shows little. RPBE has no dispersion, so it binds large fragments too weakly, to the slab and to each other. A star marks what is adsorbed. Energies are electronic, with no zero-point energy unless they say so. PET-MAD ran with D3 dispersion. The slab is Co30Si60, with its lowest 54 atoms held, in a cell of 1.21 nm² by 25 Å, with a dipole correction. Its k-mesh is 2×2 shifted for structures and 3×3 shifted for energies, which are extrapolated from a Gaussian smearing of 0.2 eV. Each energy had a search for lower electronic states. rev-vdW-DF2's also tested for a magnet, and the other methods have spin only where it found one. Each layer is the lowest that was found with every copy whole and touching the slab, and with no atom of the slab over about 1.8 Å from its site. It has to repeat with the cell, so an order that doesn't fit is missed. Copies may not come within bonding distance, of about 1.25 single bonds, except by metal, Si or B atoms, or as bare P. Nothing here tests a layer against breaking up, or against a compound of the film.", "known_errors": ["Against 9 binding energies of H, O and small molecules on Ru, Rh and Ir, derived from measurements, the mean absolute error was 0.33 eV (29% of the mean size) in rev-vdW-DF2, 0.49 (43%) in r²SCAN+rVV10, 0.33 (29%) in optB88-vdW and 0.29 (25%) in RPBE. In rev-vdW-DF2, all of them were too strong. RPBE's error is mostly that of NH₃ and two alkanes, which it binds too weakly or not at all. In rev-vdW-DF2, 7 differences between them of over 0.2 eV (0.61 on average) were 25% off, and 100% had the right sign. So rev-vdW-DF2 missed our pass mark (0.2 eV and 25%, with differences under 50% off and 85% right in sign). Trends between faces are barely tested. No measured case had a halogen, a precursor or a large ligand, or was on Mo or a compound.", "Against the 7 densest layers seen in vacuum on Ru and Rh, the mean absolute error was 0.10 of a layer (17% of the mean size) in rev-vdW-DF2, 0.14 (23%) in r²SCAN+rVV10, 0.10 (17%) in optB88-vdW and 0.08 (14%) in RPBE. Ours end where one more molecule binds by under 30 kT, partly at assumed temperatures, and Cl's and Br's were 56% and 31% too dense in rev-vdW-DF2, though slow sticking may limit the measured ones. Against 2 measured falls of binding with coverage on Ru, the mean absolute error was 0.18 eV (41% of the mean size) in rev-vdW-DF2, 0.15 (34%) in r²SCAN+rVV10, 0.18 (40%) in optB88-vdW and 0.07 (16%) in RPBE. So rev-vdW-DF2 met our pass mark (20% in the layers, and 0.2 eV and 50% in the falls). No measured case was of a large ligand, or on Mo or a compound.", "For 42 random fragments and faces, a search twice as long from another seed differed by 0.010 eV a copy on average over 216 counts (4% of their mean change with coverage), and 0.24 at worst, where no atom of the slab had moved by over 0.8 Å. Where one had, it was 0.037 eV a copy on average over 69 counts (11% of their mean change with coverage), and 0.23 at worst.", "In 54 random cases with no spin in the narrower cells, VASP's r²SCAN+rVV10 gave the changes in a copy's mean energy with coverage within 0.011 eV of this program's on average (2.4% of their mean size), and 0.05 eV at worst."], "search": "At each count the learned potential PET-MAD began 64 to 128 relaxations, of ordered and random arrangements and of changes to the lowest. Another learned potential also ranked the lowest, with short anneals. DFT relaxed up to 4 of each count, and a lower one may exist.", "reaction": "CH4(g) + H2O(g) → CH3O* + 1.5 H2(g)", "how_to_read": "A further copy's energy is the mean for those added since the row before. Structures have z from the clean slab's highest atom, and leave out H. Distances between copies leave out H. Only the last listed copy vibrates, with everything else still, and it needn't be a typical one.", "clean_face_in_rev-vdW-DF2": {"sides_Å": [[11.35, 0.0], [-3.78, 10.7]], "repeats_of_its_smallest_cell": 6, "work_function_eV": 5.09, "highest_atoms_Å": "Co 0.63 6.24 -1.92; Co 5.67 8.02 -1.92; Co 1.89 2.67 -1.93; Co 6.94 4.46 -1.93; Co -0.63 9.81 -1.93; Co 8.20 0.89 -1.92; Si 1.27 8.47 -1.87; Si 6.31 10.26 -1.87; Si 2.53 4.91 -1.87; Si 7.57 6.69 -1.87; Si 3.79 1.34 -1.87; Si 8.84 3.12 -1.87; Si -1.27 7.58 -1.87; Si 3.77 9.36 -1.87; Si -0.01 4.01 -1.87; Si 5.03 5.79 -1.87; Si 1.25 0.44 -1.87; Si 6.29 2.23 -1.87; Co -2.52 7.13 0.00; Co 2.52 8.92 0.00; Co -1.26 3.57 0.00; Co 3.78 5.35 0.00; Co 0.00 0.00 0.00; Co 5.04 1.78 0.00; Si -0.63 5.80 -0.04; Si 4.41 7.58 -0.04; Si 0.64 2.23 -0.03; Si 5.68 4.01 -0.04; Si -1.88 9.37 -0.03; Si 6.94 0.45 -0.04; Si 1.89 6.68 -0.04; Si 6.93 8.47 -0.04; Si 3.15 3.12 -0.03; Si 8.19 4.90 -0.03; Si 0.62 10.25 -0.03; Si 9.45 1.33 -0.04"}, "layers": [{"copies": 1, "per_nm²": 0.8, "each_further_copy_eV": {"rev-vdW-DF2": -0.17, "r²SCAN+rVV10": -0.16, "optB88-vdW": -0.27, "RPBE": 0.56, "range": "0.83 eV, 286% of their mean size (0.11 eV without RPBE)", "signs": "differ, but only by RPBE's"}, "in_rev-vdW-DF2": {"copies_by_their_bonds": {"O to 2 Si": 1}, "bonds_to_the_slab_Å": {"O–Si": "1.84"}, "mean_bader_charge_e": -0.88, "work_function_eV": 4.55, "largest_move_of_a_slab_atom_Å": 0.08, "the_last_copy's_wavenumbers_cm-1": "43 66 132 172 327 402 946 1124 1150 1407 1429 1438 2956 3042 3051", "structure_Å": "C 7.02 4.21 2.54; O 6.93 4.47 1.11"}}, {"copies": 4, "per_nm²": 3.3, "each_further_copy_eV": {"rev-vdW-DF2": -0.05, "r²SCAN+rVV10": -0.06, "optB88-vdW": -0.13, "RPBE": 0.73, "range": "0.86 eV, 355% of their mean size (0.08 eV without RPBE)", "signs": "differ, but only by RPBE's"}, "mean_of_all_copies_eV": {"rev-vdW-DF2": -0.08, "r²SCAN+rVV10": -0.09, "optB88-vdW": -0.17, "RPBE": 0.69}, "in_rev-vdW-DF2": {"copies_by_their_bonds": {"O to 2 Si": 4}, "bonds_to_the_slab_Å": {"O–Si": "1.85 to 1.86"}, "to_the_nearest_other_copy_Å": "3.50", "mean_bader_charge_e": -0.89, "work_function_eV": 3.35, "largest_move_of_a_slab_atom_Å": 0.11, "the_last_copy's_wavenumbers_cm-1": "49 90 130 188 321 378 962 1127 1146 1399 1423 1437 2930 3016 3028", "structure_Å": "C 8.34 0.60 2.51; O 8.17 1.04 1.14; C 6.78 4.77 2.50; O 6.95 4.32 1.14; C -0.79 10.12 2.50; O -0.61 9.67 1.14; C 0.78 5.94 2.51; O 0.61 6.39 1.14"}}, {"copies": 6, "per_nm²": 4.9, "each_further_copy_eV": {"rev-vdW-DF2": 0.36, "r²SCAN+rVV10": 0.29, "optB88-vdW": 0.25, "RPBE": 1.25, "range": "1.00 eV, 186% of their mean size (0.11 eV without RPBE)", "signs": "agree"}, "mean_of_all_copies_eV": {"rev-vdW-DF2": 0.07, "r²SCAN+rVV10": 0.04, "optB88-vdW": -0.03, "RPBE": 0.87}, "in_rev-vdW-DF2": {"copies_by_their_bonds": {"O to 2 Si": 4, "O to 1 Co and 1 Si": 2}, "bonds_to_the_slab_Å": {"O–Co": "2.04 to 2.06", "O–Si": "1.76 to 1.88"}, "to_the_nearest_other_copy_Å": "3.09 to 3.42", "mean_bader_charge_e": -0.87, "work_function_eV": 2.94, "largest_move_of_a_slab_atom_Å": 0.38, "the_last_copy_is_bonded": "O to 1 Co and 1 Si", "the_last_copy's_wavenumbers_cm-1": "103 125 172 250 290 442 1009 1128 1141 1400 1428 1435 2894 2955 2983", "structure_Å": "C 1.79 3.18 2.45; O 1.97 2.58 1.15; C -0.83 10.42 2.50; O -0.67 9.96 1.14; C 7.16 4.00 2.48; O 6.96 4.58 1.18; C 5.89 7.55 2.49; O 5.74 7.91 1.10; C 3.14 10.22 2.66; O 3.56 10.10 1.29; C -1.06 6.51 2.65; O -0.87 6.88 1.28"}}, {"copies": 8, "per_nm²": 6.6, "each_further_copy_eV": {"rev-vdW-DF2": 0.4, "r²SCAN+rVV10": 0.32, "optB88-vdW": 0.3, "RPBE": 1.28, "range": "0.98 eV, 170% of their mean size (0.10 eV without RPBE)", "signs": "agree"}, "mean_of_all_copies_eV": {"rev-vdW-DF2": 0.15, "r²SCAN+rVV10": 0.11, "optB88-vdW": 0.06, "RPBE": 0.98}, "in_rev-vdW-DF2": {"copies_by_their_bonds": {"O to 1 Co and 1 Si": 4, "O to 2 Si": 4}, "bonds_to_the_slab_Å": {"O–Co": "2.14 to 2.15", "O–Si": "1.77 to 1.88"}, "to_the_nearest_other_copy_Å": "3.18", "mean_bader_charge_e": -0.85, "work_function_eV": 2.59, "largest_move_of_a_slab_atom_Å": 0.15, "the_last_copy_is_bonded": "O to 2 Si", "the_last_copy's_wavenumbers_cm-1": "99 155 165 185 309 389 976 1119 1143 1389 1422 1436 2927 3006 3009", "structure_Å": "C -1.26 6.24 2.64; O -0.88 6.75 1.35; C 6.30 0.89 2.64; O 6.69 1.40 1.36; C -0.66 9.71 2.53; O -0.70 9.92 1.12; C 6.91 4.35 2.53; O 6.87 4.57 1.12; C 10.09 0.89 2.64; O 9.71 0.38 1.36; C 2.53 6.24 2.64; O 2.14 5.73 1.36; C 5.70 8.12 2.53; O 5.74 7.91 1.12; C 1.92 2.78 2.53; O 1.96 2.56 1.12"}}, {"copies": 10, "per_nm²": 8.2, "each_further_copy_eV": {"rev-vdW-DF2": 0.89, "r²SCAN+rVV10": 0.8, "optB88-vdW": 0.7, "RPBE": 2.06, "range": "1.36 eV, 122% of their mean size (0.19 eV without RPBE)", "signs": "agree"}, "mean_of_all_copies_eV": {"rev-vdW-DF2": 0.3, "r²SCAN+rVV10": 0.25, "optB88-vdW": 0.18, "RPBE": 1.19}, "in_rev-vdW-DF2": {"copies_by_their_bonds": {"O to 1 Co and 1 Si": 4, "O to 2 Si": 4, "O to 1 Si": 2}, "bonds_to_the_slab_Å": {"O–Co": "2.06 to 2.19", "O–Si": "1.73 to 1.91"}, "to_the_nearest_other_copy_Å": "2.55 to 2.97", "mean_bader_charge_e": -0.84, "work_function_eV": 2.36, "largest_move_of_a_slab_atom_Å": 0.67, "the_last_copy_is_bonded": "O to 2 Si", "the_last_copy's_wavenumbers_cm-1": "170 175 215 299 317 428 976 1108 1145 1393 1426 1441 2918 2988 3075", "structure_Å": "C 9.13 8.37 2.75; O 9.66 8.22 1.44; C 9.91 0.98 2.60; O 9.20 1.59 1.54; C -0.41 11.07 2.56; O -0.36 10.40 1.30; C 5.81 7.79 2.45; O 5.65 8.08 1.06; C 1.72 3.17 2.45; O 1.97 2.63 1.15; C 3.09 10.56 2.64; O 3.56 10.26 1.33; C 1.93 7.41 2.58; O 1.43 7.57 1.26; C -0.75 5.41 2.55; O -0.14 5.05 1.31; C 4.65 4.71 2.83; O 5.12 5.05 1.53; C 7.77 3.83 2.83; O 7.51 4.13 1.46"}}, {"copies": 12, "per_nm²": 9.9, "each_further_copy_eV": {"rev-vdW-DF2": 1.7, "r²SCAN+rVV10": 1.63, "optB88-vdW": 1.59, "RPBE": 3.03, "range": "1.44 eV, 72% of their mean size (0.11 eV without RPBE)", "signs": "agree"}, "mean_of_all_copies_eV": {"rev-vdW-DF2": 0.53, "r²SCAN+rVV10": 0.48, "optB88-vdW": 0.42, "RPBE": 1.5}, "in_rev-vdW-DF2": {"copies_by_their_bonds": {"O to 2 Si": 4, "O to 1 Co and 1 Si": 4, "O to 1 Si": 2, "O to 1 Co": 2}, "bonds_to_the_slab_Å": {"O–Co": "1.99 to 2.06", "O–Si": "1.71 to 1.87"}, "to_the_nearest_other_copy_Å": "2.54 to 2.92", "mean_bader_charge_e": -0.78, "work_function_eV": 3.07, "largest_move_of_a_slab_atom_Å": 0.36, "the_last_copy_is_bonded": "O to 1 Co", "the_last_copy's_wavenumbers_cm-1": "173 183 213 245 310 345 1054 1124 1132 1405 1430 1464 2793 2802 2938", "structure_Å": "C 6.07 5.24 2.45; O 6.48 4.78 1.15; C 0.51 5.47 2.33; O 0.52 6.12 1.04; C 0.13 2.15 2.72; O 0.94 2.30 1.58; C 8.07 0.13 2.33; O 8.08 0.77 1.04; C 5.31 1.52 3.24; O 5.58 2.14 2.02; C 3.19 3.88 2.65; O 2.80 4.12 1.29; C 6.97 9.23 2.65; O 6.59 9.47 1.30; C 0.80 8.69 2.56; O 1.36 9.52 1.53; C 3.91 7.50 2.72; O 4.72 7.65 1.58; C -1.49 10.59 2.45; O -1.08 10.13 1.15; C 8.36 3.34 2.57; O 8.93 4.17 1.53; C -2.26 6.87 3.24; O -1.98 7.50 2.02"}}, {"copies": 13, "per_nm²": 10.7, "mean_of_all_copies_eV": {"rev-vdW-DF2": 0.67, "r²SCAN+rVV10": 0.61, "optB88-vdW": 0.54, "RPBE": 1.65}, "in_rev-vdW-DF2": {"copies_by_their_bonds": {"O to 1 Co and 1 Si": 5, "O to 1 Si": 5, "O to 2 Si": 2, "O to 1 Co": 1}, "bonds_to_the_slab_Å": {"O–Co": "2.01 to 2.17", "O–Si": "1.68 to 1.94"}, "to_the_nearest_other_copy_Å": "2.55 to 2.88", "mean_bader_charge_e": -0.79, "work_function_eV": 2.8, "largest_move_of_a_slab_atom_Å": 1.44, "the_last_copy_is_bonded": "O to 1 Co and 1 Si", "the_last_copy's_wavenumbers_cm-1": "176 278 285 344 373 433 1018 1118 1138 1400 1441 1470 2929 3078 3194", "structure_Å": "C 0.02 2.67 2.51; O 0.27 3.25 1.23; C 5.64 3.90 2.67; O 6.26 4.31 1.46; C -0.66 9.42 2.43; O -0.71 9.84 1.04; C 7.52 7.73 2.62; O 7.28 7.44 1.24; C 4.89 10.23 2.70; O 4.33 10.72 1.45; C 1.81 7.83 2.78; O 1.57 7.92 1.37; C 3.24 1.77 2.65; O 2.74 2.31 1.45; C 8.40 2.64 2.41; O 8.99 2.40 1.15; C -1.41 5.91 2.58; O -0.91 6.55 1.41; C 2.33 11.26 4.22; O 2.18 10.81 2.90; C 0.23 -0.04 3.59; O 0.43 -0.20 2.23; C 4.82 6.82 2.41; O 4.65 7.83 1.43; C 1.99 4.94 2.60; O 2.22 5.40 1.28"}}, {"copies": 14, "per_nm²": 11.5, "mean_of_all_copies_eV": {"rev-vdW-DF2": 0.78, "r²SCAN+rVV10": 0.74, "optB88-vdW": 0.65, "RPBE": 1.79}, "in_rev-vdW-DF2": {"copies_by_their_bonds": {"O to 2 Si": 5, "O to 1 Co and 1 Si": 5, "O to 1 Si": 2, "O to 1 Co": 2}, "bonds_to_the_slab_Å": {"O–Co": "2.03 to 2.18", "O–Si": "1.69 to 1.91"}, "to_the_nearest_other_copy_Å": "2.48 to 2.88", "mean_bader_charge_e": -0.8, "work_function_eV": 2.85, "largest_move_of_a_slab_atom_Å": 1.11, "the_last_copy_is_bonded": "O to 1 Co and 1 Si", "the_last_copy's_wavenumbers_cm-1": "193 224 271 372 401 466 1019 1133 1150 1404 1423 1468 2881 3036 3213", "structure_Å": "C -0.49 10.05 2.34; O -0.61 9.80 0.92; C 1.05 1.91 3.25; O 1.17 1.73 1.86; C 6.90 6.61 2.64; O 7.40 7.19 1.43; C 9.08 0.96 2.70; O 8.53 0.93 1.36; C -1.37 6.45 2.57; O -1.00 6.91 1.28; C 4.56 8.44 2.62; O 5.03 8.10 1.31; C 4.13 2.45 2.51; O 3.77 1.96 1.22; C 10.00 3.73 3.67; O 10.08 3.43 2.32; C 1.62 7.86 2.65; O 1.76 7.98 1.24; C 4.05 5.28 3.44; O 3.96 5.66 2.11; C 6.46 0.48 4.08; O 6.35 0.24 2.70; C 1.34 4.69 2.20; O 1.07 5.51 1.07; C 7.17 3.55 2.28; O 6.97 4.32 1.07; C 7.77 9.62 2.77; O 6.88 9.70 1.67"}}, {"copies": 15, "per_nm²": 12.4, "mean_of_all_copies_eV": {"rev-vdW-DF2": 0.98, "r²SCAN+rVV10": 0.94, "optB88-vdW": 0.84, "RPBE": 2.02}, "in_rev-vdW-DF2": {"copies_by_their_bonds": {"O to 1 Si": 8, "O to 1 Co and 1 Si": 5, "O to 2 Si": 2}, "bonds_to_the_slab_Å": {"O–Co": "2.00 to 2.11", "O–Si": "1.69 to 1.85"}, "to_the_nearest_other_copy_Å": "2.41 to 2.67", "mean_bader_charge_e": -0.81, "work_function_eV": 2.48, "largest_move_of_a_slab_atom_Å": 1.58, "the_last_copy_is_bonded": "O to 1 Si", "the_last_copy's_wavenumbers_cm-1": "194 280 325 361 476 578 1085 1161 1184 1430 1450 1469 2934 3084 3141", "structure_Å": "C 0.90 10.25 2.76; O 0.18 10.29 1.56; C 3.33 10.22 4.42; O 3.70 10.37 3.09; C 0.19 2.55 4.26; O 0.49 3.02 2.98; C 1.90 4.95 1.91; O 1.80 3.80 1.11; C 6.47 9.13 2.89; O 7.08 9.06 1.61; C 4.88 4.82 3.32; O 5.25 4.61 1.98; C -1.60 8.15 2.48; O -1.42 8.32 1.09; C 6.78 2.34 2.94; O 6.50 1.67 1.71; C 7.21 6.27 2.54; O 7.65 6.21 1.20; C 3.61 2.32 2.56; O 3.54 2.10 1.16; C 1.07 7.15 3.16; O 1.13 7.57 1.82; C 1.49 0.27 2.31; O 1.43 0.18 0.90; C 9.64 1.19 2.50; O 8.90 0.71 1.35; C 9.21 4.43 2.69; O 8.63 3.88 1.50; C 3.95 7.60 2.65; O 4.83 7.76 1.57"}}, {"copies": 16, "per_nm²": 13.2, "mean_of_all_copies_eV": {"rev-vdW-DF2": 0.91, "r²SCAN+rVV10": 0.92, "optB88-vdW": 0.76, "RPBE": 1.94}, "in_rev-vdW-DF2": {"copies_by_their_bonds": {"O to 1 Si": 9, "O to 2 Si": 5, "O to 1 Co and 1 Si": 2}, "bonds_to_the_slab_Å": {"O–Co": "2.04 to 2.13", "O–Si": "1.67 to 1.94"}, "to_the_nearest_other_copy_Å": "2.35 to 2.68", "mean_bader_charge_e": -0.84, "work_function_eV": 2.57, "largest_move_of_a_slab_atom_Å": 1.57, "the_last_copy_is_bonded": "O to 1 Co and 1 Si", "the_last_copy's_wavenumbers_cm-1": "274 300 341 395 472 508 998 1139 1182 1436 1464 1491 2963 3120 3167", "structure_Å": "C 6.75 8.55 2.56; O 6.28 8.01 1.31; C 8.17 2.79 3.31; O 8.84 2.85 2.07; C 5.28 6.89 4.43; O 4.86 6.70 3.09; C -0.83 4.68 3.03; O -0.34 4.71 1.71; C -2.08 9.75 4.39; O -2.06 10.22 3.07; C 2.36 4.30 2.35; O 2.08 3.56 1.15; C 6.05 0.92 3.48; O 6.64 0.88 2.21; C 3.65 9.19 3.01; O 3.72 8.57 1.72; C 0.56 9.36 1.97; O -0.21 9.90 0.89; C 1.77 6.93 3.03; O 1.39 6.75 1.69; C 10.00 0.51 3.69; O 9.60 0.39 2.34; C 3.47 1.44 2.27; O 2.36 1.14 1.42; C 1.07 2.38 4.17; O 0.53 2.26 2.88; C 7.39 5.50 2.22; O 7.15 4.71 1.05; C 4.96 4.01 3.76; O 5.25 3.72 2.42; C 9.90 7.50 2.66; O 9.42 8.18 1.50"}}], "denser_layers": "With 17 copies PET-MAD's relaxations left no such layer: one of the slab's atoms left its site (30 starts); a copy rose out of contact with the slab (2 starts). DFT didn't try that count. So the last row is where the search ended, and a real layer may saturate before or after it.", "unevenness": "In rev-vdW-DF2 these counts lie above patches of a thinner and a denser layer: 14 (0.43 eV a cell), 15 (2.09 eV a cell). Either the copies gather into islands, or the denser layer rebuilds the face, or the cell or the search missed a lower arrangement.", "lower_structures": ["In rev-vdW-DF2, with 14 in the cell, a start in which a copy rose out of contact with the slab ended 0.10 eV a cell lower, so that layer is at best metastable.", "In rev-vdW-DF2, with 15 in the cell, a start in which one of the slab's atoms left its site ended 2.58 eV a cell lower, so that layer is at best metastable.", "In rev-vdW-DF2, with 16 in the cell, a start in which one of the slab's atoms left its site ended 1.42 eV a cell lower, so that layer is at best metastable."], "whether_the_methods_agree_on_further_copies": {"margin_eV": 0.05, "on_each_member's_sign": {"agree": 4, "disagree": 2}, "on_each_pair's_order": {"agree": 14, "disagree": 0, "too_close_to_tell": 1}}, "doubts": ["Some of these results are doubtful; see the notes after them."], "notes_on_the_results": {"doubts": ["With 13, 14, 15, 16 in the cell, atoms of the slab move by up to 1.6 Å, which the listed structures don't show. So those energies include a lifting of atoms or a rebuilding of the face, which wasn't searched for itself. They can lie several eV a cell above the lowest, so no further copy's energy is listed between such a row and the next."]}, "run_times": ["a search for a fragment's layers with the learned potential PET-MAD (180 atoms): 10,986 s on 16 vCPUs (Intel Xeon).", "anneals by molecular dynamics, and relaxations with a learned potential, and not DFT, 10 runs (95 to 170 atoms): 91 to 172 s each on one shared H100.", "relaxations with a learned potential, and not DFT, 10 runs (95 to 170 atoms): 1 to 13 s each on one shared H100.", "rev-vdW-DF2 relaxation of a slab in our DFT code, 41 runs (90 to 170 atoms): 25 to 1,020 s each on 16 vCPUs (AMD EPYC, Intel Xeon).", "rev-vdW-DF2 single point on a slab in our DFT code, with a search for lower electronic states, 12 runs (90 to 170 atoms): 59 to 881 s each on 16 vCPUs (AMD EPYC, Intel Xeon).", "r²SCAN+rVV10 single point on a slab in our DFT code, with a search for lower electronic states, 11 runs (90 to 170 atoms): 132 to 585 s each on 16 vCPUs (AMD EPYC, Intel Xeon).", "optB88-vdW single point on a slab in our DFT code, with a search for lower electronic states, 11 runs (90 to 170 atoms): 46 to 195 s each on 16 vCPUs (AMD EPYC, Intel Xeon).", "RPBE single point on a slab in our DFT code, with a search for lower electronic states, 11 runs (90 to 170 atoms): 32 to 127 s each on 16 vCPUs (AMD EPYC, Intel Xeon).", "rev-vdW-DF2 force constants of an adsorbate by finite differences in our DFT code, 10 runs (95 to 170 atoms): 402 to 1,141 s each on 16 vCPUs (AMD EPYC, Intel Xeon)."]}